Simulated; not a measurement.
{"property": "migration barrier, by several methods", "host": "La2O3", "host_structure": "hexagonal", "defect": "interstitial Li", "charge": 1, "unpaired_electrons": 0, "definition": "The highest point of the lowest path that was found on which the guest can travel without end in at least one direction, counted from the defect's lowest form (a form is a relaxed local minimum), at a fixed charge and spin. As for diffusion in equilibrium, the path needn't pass through that form, though a guest that starts there has to get out of it first. The guest may take a host atom's site while that atom stays beside it (within 3.3 Å for the lowest form, unless the path has a lower one, and about 4.7 Å on the way, or 0.3 Å more in the larger cell). It leaves out the energy to form the defect, and any trapping at others. That path is r²SCAN's, for travel within the (0 0 1) plane. Only this charge was tried. It needn't be the stable one at a given Fermi level.", "in_every_method": "The structures are r²SCAN's, in fixed supercells on the host's r²SCAN lattice, and the other methods' values are at those. A method shares the doubts of those that it builds on. There is no zero-point, thermal or spin–orbit term, and the two functionals have no added dispersion term. The values are for supercells with no spin polarisation, and a state with opposite moments on two parts of the defect can be lower. A charged cell has a uniform background, and no correction, which would nearly cancel in a barrier.", "check_against_measurements": "The only measured barriers of interstitials in oxides were of H, Li and He in TiO₂, SnO₂ and In₂O₃. The methods agreed far better with each other than with those. The search can miss a lower form or path, which no later method would mend, and a measured barrier can include trapping or be along a harder direction.", "methods": [{"method": "r²SCAN", "program": "dft", "how": "Plane-wave PAW DFT, on the host's r²SCAN lattice, with the supercell fixed and all atoms free. Forms were relaxed from many starts and joined by climbing-image elastic bands, in r²SCAN at 420 eV, in 90 sites with one mean-value k-point. The search then went on from its low forms and hops in 240 sites with the Γ point. In all it took 109 relaxations and 64 bands in r²SCAN. r²SCAN's barrier is from single points on the deciding structures, at 520 eV with one mean-value k-point. Those runs were made earlier, and aren't among the times below.", "known_error": "It missed 5 measured barriers in oxides by 0.42 eV on average (at worst 1.16 too low).", "doubts": ["Some of these results are doubtful; see the notes after them."], "barrier_eV": 0.35, "notes_on_the_results": {"doubts": ["The lowest form's or the saddle's largest moves, in the smaller cell and then in HSE06, add up to over 0.8 Å, so HSE06's value is less sure. That was in the earlier runs, in which HSE06 also relaxed the structures."]}}, {"method": "HSE06", "program": "dft", "how": "r²SCAN's value, plus the change from r²SCAN to HSE06 in self-consistent single points, in 90 sites at 520 eV with one mean-value k-point.", "known_error": "It missed 5 measured barriers in oxides by 0.44 eV on average (at worst 1.17 too low).", "barrier_eV": 0.26}, {"method": "RPA+ on r²SCAN's orbitals", "program": "dft", "how": "r²SCAN's value, plus the change from r²SCAN to exact exchange with random-phase correlation and a local short-range correction, evaluated once on r²SCAN's orbitals. That is for the whole cell of 90 sites at 500 eV, without the cores' correlation, at the one k-point (½, ½, 0).", "known_error": "It missed 5 measured barriers in oxides by 0.47 eV on average (at worst 1.16 too low). Another k-point moved its change by up to 0.24 eV in a test with a small gap, and by 0.03 or less in four others.", "barrier_eV": 0.47, "each_run_with_its_scf": ["33.2 minutes on 32 vCPUs, with 26 GiB", "33.0 minutes on 32 vCPUs, with 26 GiB"]}, {"method": "RPA+ on HSE06's orbitals", "program": "dft", "how": "HSE06's value, plus the change from HSE06 to exact exchange with random-phase correlation and a local short-range correction, evaluated once on HSE06's orbitals. That is for the whole cell of 90 sites at 500 eV, without the cores' correlation, at the one k-point (½, ½, 0).", "known_error": "It missed 5 measured barriers in oxides by 0.47 eV on average (at worst 1.16 too low). Other k-points moved its change by up to 0.05 eV in five hops in Si and Ge.", "barrier_eV": 0.47, "each_run_with_its_scf": ["55.1 minutes on 32 vCPUs, with 42 GiB", "43.0 minutes on 32 vCPUs, with 42 GiB"]}, {"method": "CCSD(T) embedded in RPA+", "program": "dft", "how": "The value in RPA+ on HSE06's orbitals, plus the change when coupled cluster with singles, doubles and perturbative triples replaces it for 82 electrons on and around 1 Li, 6 O and 4 La, in the same cell and at the same k-point. It keeps about 8 to 11 virtual natural orbitals for each occupied one, with an MP2 correction for more. The rest of the crystal stays in RPA+.", "known_error": "It missed 5 measured barriers in oxides by 0.46 eV on average (at worst 1.13 too low). A larger region or more virtual orbitals moved it by up to 0.03 eV in five simple closed-shell hops.", "barrier_eV": 0.48, "each_run_with_its_scf_and_rpa": ["128.3 minutes on 60 vCPUs, with 51 GiB", "144.2 minutes on 60 vCPUs, with 51 GiB"]}], "warnings_in_those_runs": {"correlation_precision": "With these settings, the correlated method runs partly below double precision."}, "structures": {"about": "r²SCAN's places in the smaller cell, in Å, of the atoms near the change, at the minimum and then at the saddle, where like atoms are paired by nearness. The saddle needn't lie beside the minimum, so the arrows needn't show a single hop, and an atom's periodic image may be nearer to the guest than the place that is shown. A star marks CCSD(T)'s region.", "unit_cell_ang": [[3.936, 0.0, 0.0], [-1.968, 3.408, 0.0], [0.0, 0.0, 6.124]], "supercell_ang": [[-5.904, 10.225, 0.0], [-5.904, -10.225, 0.0], [0.0, 6.817, 12.248]], "atoms": ["Li* 0.00 0.00 0.00 → -0.01 -1.78 -0.11", "O* -0.01 -2.12 -0.89 → -0.01 -2.18 -1.82", "O* -1.88 -1.05 0.89 → -1.64 -1.28 0.71", "O* 1.85 -1.05 0.89 → 1.62 -1.28 0.71", "O* 1.86 1.11 -0.90 → 1.99 1.13 -0.92", "O* -0.01 2.19 0.89 → -0.01 2.27 0.89", "O* -1.89 1.11 -0.90 → -2.01 1.13 -0.92", "La* -2.04 -1.14 -1.64 → -2.12 -1.05 -1.76", "La* 2.03 -1.15 -1.64 → 2.10 -1.05 -1.76", "La* -0.01 -4.49 -1.56 → -0.01 -4.55 -1.61", "La* -0.01 -2.32 1.64 → -0.01 -2.32 2.27", "O -0.01 -4.52 0.86 → -0.01 -4.22 0.80", "La -0.01 -2.22 -4.59 → -0.01 -2.24 -4.49", "La 2.02 1.21 1.63 → 1.91 1.06 1.50", "La -2.04 1.20 1.63 → -1.93 1.06 1.50", "La -0.01 2.37 -1.63 → -0.01 2.31 -1.57", "O -0.01 0.03 -3.14 → -0.01 0.37 -3.20", "O -1.99 -3.36 -3.04 → -2.24 -3.52 -3.15", "O 1.97 -3.36 -3.04 → 2.22 -3.52 -3.15", "O -0.01 0.03 3.15 → -0.01 0.05 3.07"]}, "run_times": ["r²SCAN single point, in the DFT code, 2 runs (91 atoms): 13 to 14 s each on 16 vCPUs (AMD EPYC).", "HSE06 single point, in the DFT code, 2 runs (91 atoms): 64 to 65 s each on 16 vCPUs (AMD EPYC).", "RPA+ single point on r²SCAN's orbitals, in the DFT code, 2 runs (91 atoms): 1,982 to 1,995 s each on 32 vCPUs (AMD EPYC).", "RPA+ single point on HSE06's orbitals, in the DFT code, 2 runs (91 atoms): 2,583 to 3,310 s each on 32 vCPUs (AMD EPYC).", "CCSD(T) within RPA+ single point on HSE06's orbitals, in the DFT code, 2 runs (91 atoms): 7,699 to 8,656 s each on 60 vCPUs (Intel Xeon)."]}